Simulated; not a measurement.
{"formula": "Ge5As2Te8", "space_group": "P-3m1", "property": "surface energy and work function", "of": {"face": "(0 0 0 1)", "termination": "Te, with As at 1.52 Å beneath it as cut"}, "method": {"name": "r²SCAN+rVV10 on a slab", "program": "dft", "known_error": "In our r²SCAN tests, work functions were 0.2 eV too low on average and up to 0.7 (37 faces of 16 crystals), and five elements' mean surface energies within 21% of measurement; compounds' are untested."}, "notes": ["The surface stress is rough: in our test on one face of a metal, it went from 0.8 to 1.9 N/m with the mesh and the thickness.", "Layers, chains or molecules can stay where the learned potential left them, with forces under the limit, so the outer atoms' moves are unsure.", "The cut breaks no bond between nearest neighbours.", "The slab is bare and stoichiometric. A learned potential (PET-OMat) chose its cut and starting positions, from which r²SCAN+rVV10 relaxed it, with its middle held. A reconstruction may have been missed, and no other thickness was tried.", "The values leave out spin–orbit coupling."], "caution": "The crystal's structure or ground state is in some doubt; see the notes after the results.", "values": {"surface_energy_J_per_m2": 0.18, "cleavage_energy_meV_per_A2": 21.9, "work_function_eV": 4.34, "tensile_surface_stress_averaged_over_directions_N_per_m": 0.3, "outer_atoms_move_out_from_slab_middle_A": {"Te": -0.01}}, "structure": {"cell": {"a": 4.148, "c": 27.017}, "sites": [["Ge", "1a", 0, 0, 0], ["Ge", "2d", "1/3", "2/3", 0.1285], ["Ge", "2d", "1/3", "2/3", 0.7425], ["As", "2c", 0, 0, 0.3883], ["Te", "2c", 0, 0, 0.1921], ["Te", "2d", "1/3", "2/3", 0.32], ["Te", "2d", "1/3", "2/3", 0.5553], ["Te", "2d", "1/3", "2/3", 0.936]], "relaxed_in": "r²SCAN+rVV10", "starting_structure": "a calculated one from the Materials Project", "slab": {"atoms": 15, "thickness_A": 27.0, "surface_cell": {"a": 4.15, "b": 4.15, "gamma": 120.0}}}, "ground_state": {"method": "r²SCAN+rVV10", "program": "dft", "energy_above_hull_meV_per_atom": 37, "magnetic_order": "none"}, "notes_on_the_results": {"notes": ["The slab has a gap of 0.16 eV, at whose middle the Fermi level is taken.", "The remaining notes are on the crystal's structure and ground state.", "Learned potentials relaxed some other structures of this formula and put them higher, and DFT didn't calculate them, so one may still be lower.", "The ground state's bands, in r²SCAN+rVV10, touch or overlap only slightly, and that functional can close a real gap."]}, "run_times": {"this_property": ["The learned potential PET-OMat, first guess at the structure, which DFT may not use (15 atoms): 9 s on 4 vCPUs (Intel Xeon).", "The learned potential PET-OMat, screening and relaxations of candidate slabs (at most 128 atoms, 15 faces): 4.1 min on 16 vCPUs (Intel Xeon).", "r²SCAN+rVV10 relaxation in a fixed cell (15 atoms, 81 k-points, cell with vacuum, 3 steps): 75 s on 16 vCPUs (AMD EPYC).", "r²SCAN+rVV10 single point, 2 runs (15 atoms): 18 s (196 k-points, cell with vacuum) and 34 s (588 k-points) on 16 vCPUs (AMD EPYC).", "r²SCAN+rVV10 single point with band energies (15 atoms, 196 k-points, bands at 16 k-points, cell with vacuum): 36 s on 16 vCPUs (Intel Xeon).", "Together these used 1.8 vCPU-hours."]}}